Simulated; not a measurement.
{"formula": "W3Cr13", "space_group": "Amm2", "property": "magnetic ground state among collinear orders", "method": {"name": "r²SCAN", "program": "dft", "known_error": "On metals of V to Ni other than oxides and halides in our tests, it told rightly whether a magnet has a net moment or is an antiferromagnet in 82 of 96, made strong magnets' net moments 14% too large on average, and gave moments to 13 of 22 that have no magnetic order. Its competing phases and elements may have used any of our builds. Put on one zero, their energies agreed within 0.13 meV per atom in nine of ten, but about one magnetic run in fifty ended in another state."}, "notes": ["The moments are spins alone, and a site's is that within a sphere whose radius is about 0.4 of its atom's shortest bond.", "A label such as W1 counts that element's sites, in the structure's order.", "The values with spin–orbit coupling rest on a further run, with no atom moved and the spins started along c. All the others leave it out.", "Moments that are too large can reverse the polarisation's sign, as they do in iron.", "r²SCAN puts the magnetic metals Cr, Fe and Co too low in energy beside many of their compounds, so one that has been made can seem unstable, most of all where that element is among its competing phases.", "In our tests r²SCAN made most magnetic metals' net moments too large, a few by over half. A weak moment can be several times too large, and even a large one may not be real.", "The magnetic orders were compared without spin–orbit coupling, which is strong on W, and can change which is lowest."], "caution": "Some of these results are doubtful; see the notes after them.", "values": {"magnetic_order": "ferrimagnetic", "kind_of_order_is_decided_in_this_method": true, "net_moment_μB_per_formula_unit": 0.08, "magnetisation_T": 0.004, "site_moments_μB": {"W1": 0.7, "W2": -0.77, "Cr1": 2.14, "Cr2": 2.26, "Cr3": 2.15, "Cr4": -2.3, "Cr5": 2.25, "Cr6": 2.14, "Cr7": -2.38}, "spin_polarisation_at_fermi_level_percent": -1, "with_spin_orbit": {"sizes_of_spin_moments_μB": {"W": 0.73, "Cr": {"from": 2.14, "to": 2.37}}, "net_spin_moment_μB_per_formula_unit": 0.14}, "without_it_on_the_same_k_points": {"sizes_of_spin_moments_μB": {"W": 0.74, "Cr": {"from": 2.14, "to": 2.38}}, "net_spin_moment_μB_per_formula_unit": 0.12}, "list_of_orders": [{"order": "the ground state's order (spins opposed in all of the Cr3–Cr4 pairs at 2.56 Å and all of the Cr5–Cr7 pairs at 2.60 Å)", "energy_meV_per_magnetic_atom": -315}, {"order": "spins opposed in all of the Cr5–Cr7 pairs at 2.60 Å (0.5 μB on only 46% of the Cr)", "energy_meV_per_magnetic_atom": -0.1}, {"order": "no moments", "energy_meV_per_magnetic_atom": 0}]}, "structure": {"cell": {"a": 5.997, "b": 8.449, "c": 8.464}, "sites": [["W", "2a", 0, 0, 0], ["W", "4c", 0.2513, 0, 0.2538], ["Cr", "2a", 0, 0, 0.5034], ["Cr", "2b", 0.5, 0, 0.0002], ["Cr", "2b", 0.5, 0, 0.5048], ["Cr", "4c", 0.2518, 0, 0.7505], ["Cr", "4d", 0, 0.2483, 0.7518], ["Cr", "4e", 0.5, 0.2487, 0.7523], ["Cr", "8f", 0.2514, 0.2489, 0.5025]], "relaxed_in": "r²SCAN", "starting_structure": "a calculated one from the Alexandria database"}, "ground_state": {"method": "r²SCAN", "program": "dft", "energy_above_hull_meV_per_atom": 110}, "notes_on_the_results": {"notes": ["By their coarse meshes of k-points, the list's energies can be several meV off.", "The polarisation is averaged over about 0.1 eV, and is negative since it favours the minority spin.", "Spins are opposed in all of the Cr3–Cr4 pairs at 2.56 Å and in all of the Cr4–Cr6 pairs at 2.57 Å.", "This is the lowest state found from 85 collinear starts. The list's distances and energies, per Cr, are from rougher runs with fewer k-points, on one structure close to the final one. With the two compared states relaxed and with the full k-points, this state lies 212 meV per Cr below the state without moments."]}}